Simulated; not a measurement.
{"material": "amorphous Sc₀.₉Sr₀.₁O₁.₄₅ on 4H-SiC", "family": "amorphous insulators on GaN and silicon carbide", "design": {"channel": "4H-SiC", "host": "Sc", "guest": "Sr", "share": 0.1, "nitrogen": 0}, "what": "one periodic stack of amorphous Sc₀.₉Sr₀.₁O₁.₄₅ and 4H-SiC(0001), with two interfaces", "formula": "Sc36Sr4C120H24O70Si120", "method": "Quenched from the melt with the learned potential PET-MAD, and partly relaxed in r²SCAN with the channel's inner planes held. The barriers use this stack's line-up, HSE06 edges for the channel, and dielectric-dependent PBE0 edges for the vibrating glass. The channel is two mirrored halves, whose backs are capped with hydrogen and face each other across a gap.", "check_against_measurements": {"summary": "Barriers for holes were compared with 18 photoemission values from three groups, mostly of simple oxides on GaN. A change of insulator within one group's values was 0.63 eV off, against 1.03 eV for predicting no change, but among the metal oxides alone it was hardly better than predicting no change. Barriers for electrons failed the same check (1.6 eV off, no better than no change), and oxynitrides, the interface's own dipole and the other properties are unchecked.", "properties": {"barrier for holes": {"bar": "missed, with an error in a change of 0.63 eV, where 0.5 was allowed and predicting no change gives 1.03", "least_change_taken_as_resolved": "0.65 eV"}}, "failed": {"barrier for electrons": "an error in a change of 1.63 eV, against a bar of 0.50 and 1.60 for predicting no change"}}, "known_limit": "Against 12 measured cases on GaN and SiC, ten of this method's conduction edges were within about 0.8 eV, as often high as low. MgO's was about 3 eV too low, and that of an oxide of Al and Ti 1.5 eV too high. So a change in the barrier for electrons between insulators was no better than predicting none.", "caveats": ["By our own rule, a cell is partly crystallised if its cations' strongest Bragg peak is over half a perfect crystal's. Glassy ones have 0.15 to 0.4 of it, and some lie between.", "The hybrid's gaps of these glasses can miss those of real films by about 2 eV either way. Silica's is 9.9 eV against a measured 8.9 (Afanas'ev and Stesmans, 2000), and MgO's barriers on GaN are 2.3 eV for holes and 0.1 for electrons, against a measured 1.2 and 2.8 (Supardan and colleagues, 2019)."], "quench_ps": 13.8, "partly_crystallised": false, "strongest_bragg_peak_of_the_cations": 0.343, "barriers_ev": {"electrons": 0.687, "holes": 2.089}, "r2scan_gap_at_one_k_point_ev": 2.796, "largest_force_left_ev_angstrom": 0.073, "structure_from_learned_potential": {"lattice_angstrom": [[9.228, 5.328, 0.0], [-9.228, 5.328, 0.0], [0.0, 0.0, 46.628]], "sites_fractional": [["Si", 0.0023, 0.5004, 0.5877], ["Si", 0.1701, 0.8333, 0.5888], ["Si", 0.0046, 0.9976, 0.5883], ["Si", 0.1685, 0.3329, 0.5881], ["Si", 0.3352, 0.6665, 0.5881], ["Si", 0.3367, 0.1664, 0.5883], ["Si", 0.5031, 0.5027, 0.5872], ["Si", 0.6676, 0.8331, 0.5871], ["Si", 0.4997, 0.9997, 0.5888], ["Si", 0.6672, 0.3323, 0.5884], ["Si", 0.8316, 0.6643, 0.5891], ["Si", 0.8354, 0.1721, 0.5869], ["C", 0.1691, 0.6667, 0.5747], ["C", 0.3349, 0.0003, 0.5745], ["C", 0.1694, 0.1665, 0.575], ["C", 0.3344, 0.5002, 0.5743], ["C", 0.5006, 0.8337, 0.5748], ["C", 0.5021, 0.3345, 0.5747], ["C", 0.6677, 0.6678, 0.5739], ["C", 0.8363, 0.0019, 0.5752], ["C", 0.6658, 0.1658, 0.5744], ["C", 0.834, 0.4982, 0.5748], ["C", 0.0018, 0.831, 0.5749], ["C", 0.0035, 0.3348, 0.574], ["Si", 0.1669, 0.6667, 0.534], ["Si", 0.3334, 0.0, 0.534], ["Si", 0.1671, 0.1665, 0.5341], ["Si", 0.3333, 0.5001, 0.5338], ["Si", 0.4998, 0.8334, 0.5339], ["Si", 0.5005, 0.3335, 0.5339], ["Si", 0.6669, 0.6668, 0.5337], ["Si", 0.8339, 0.0002, 0.534], ["Si", 0.6661, 0.1664, 0.5338], ["Si", 0.8333, 0.4997, 0.5341], ["Si", 0.0003, 0.8328, 0.5343], ["Si", 0.0007, 0.3337, 0.5336], ["C", 0.1667, 0.5, 0.5203], ["C", 0.3333, 0.8333, 0.5203], ["C", 0.1667, 1.0, 0.5203], ["C", 0.3333, 0.3333, 0.5203], ["C", 0.5, 0.6667, 0.5203], ["C", 0.5, 0.1667, 0.5203], ["C", 0.6667, 0.5, 0.5203], ["C", 0.8333, 0.8333, 0.5203], ["C", 0.6667, 1.0, 0.5203], ["C", 0.8333, 0.3333, 0.5203], ["C", 0.0, 0.6667, 0.5203], ["C", 0.0, 0.1667, 0.5203], ["Si", 0.1667, 0.5, 0.4797], ["Si", 0.3333, 0.8333, 0.4797], ["Si", 0.1667, 1.0, 0.4797], ["Si", 0.3333, 0.3333, 0.4797], ["Si", 0.5, 0.6667, 0.4797], ["Si", 0.5, 0.1667, 0.4797], ["Si", 0.6667, 0.5, 0.4797], ["Si", 0.8333, 0.8333, 0.4797], ["Si", 0.6667, 1.0, 0.4797], ["Si", 0.8333, 0.3333, 0.4797], ["Si", 0.0, 0.6667, 0.4797], ["Si", 0.0, 0.1667, 0.4797], ["C", 0.1667, 0.6667, 0.4662], ["C", 0.3333, 0.0, 0.4662], ["C", 0.1667, 0.1667, 0.4662], ["C", 0.3333, 0.5, 0.4662], ["C", 0.5, 0.8333, 0.4662], ["C", 0.5, 0.3333, 0.4662], ["C", 0.6667, 0.6667, 0.4662], ["C", 0.8333, 0.0, 0.4662], ["C", 0.6667, 0.1667, 0.4662], ["C", 0.8333, 0.5, 0.4662], ["C", 0.0, 0.8333, 0.4662], ["C", 0.0, 0.3333, 0.4662], ["Si", 0.1667, 0.6667, 0.4257], ["Si", 0.3333, 0.0, 0.4257], ["Si", 0.1667, 0.1667, 0.4257], ["Si", 0.3333, 0.5, 0.4257], ["Si", 0.5, 0.8333, 0.4257], ["Si", 0.5, 0.3333, 0.4257], ["Si", 0.6667, 0.6667, 0.4257], ["Si", 0.8333, 0.0, 0.4257], ["Si", 0.6667, 0.1667, 0.4257], ["Si", 0.8333, 0.5, 0.4257], ["Si", 0.0, 0.8333, 0.4257], ["Si", 0.0, 0.3333, 0.4257], ["C", 1.0, 0.5, 0.4123], ["C", 0.1667, 0.8333, 0.4123], ["C", 0.0, 0.0, 0.4123], ["C", 0.1667, 0.3333, 0.4123], ["C", 0.3333, 0.6667, 0.4123], ["C", 0.3333, 0.1667, 0.4123], ["C", 0.5, 0.5, 0.4123], ["C", 0.6667, 0.8333, 0.4123], ["C", 0.5, 1.0, 0.4123], ["C", 0.6667, 0.3333, 0.4123], ["C", 0.8333, 0.6667, 0.4123], ["C", 0.8333, 0.1667, 0.4123], ["Si", 1.0, 0.5, 0.3717], ["Si", 0.1667, 0.8333, 0.3717], ["Si", 0.0, 0.0, 0.3717], ["Si", 0.1667, 0.3333, 0.3717], ["Si", 0.3333, 0.6667, 0.3717], ["Si", 0.3333, 0.1667, 0.3717], ["Si", 0.5, 0.5, 0.3717], ["Si", 0.6667, 0.8333, 0.3717], ["Si", 0.5, 1.0, 0.3717], ["Si", 0.6667, 0.3333, 0.3717], ["Si", 0.8333, 0.6667, 0.3717], ["Si", 0.8333, 0.1667, 0.3717], ["C", 0.1667, 0.6667, 0.3582], ["C", 0.3333, 0.0, 0.3582], ["C", 0.1667, 0.1667, 0.3582], ["C", 0.3333, 0.5, 0.3582], ["C", 0.5, 0.8333, 0.3582], ["C", 0.5, 0.3333, 0.3582], ["C", 0.6667, 0.6667, 0.3582], ["C", 0.8333, 0.0, 0.3582], ["C", 0.6667, 0.1667, 0.3582], ["C", 0.8333, 0.5, 0.3582], ["C", 0.0, 0.8333, 0.3582], ["C", 0.0, 0.3333, 0.3582], ["H", 0.1667, 0.6667, 0.3353], ["H", 0.3333, 0.0, 0.3353], ["H", 0.1667, 0.1667, 0.3353], ["H", 0.3333, 0.5, 0.3353], ["H", 0.5, 0.8333, 0.3353], ["H", 0.5, 0.3333, 0.3353], ["H", 0.6667, 0.6667, 0.3353], ["H", 0.8333, 0.0, 0.3353], ["H", 0.6667, 0.1667, 0.3353], ["H", 0.8333, 0.5, 0.3353], ["H", 0.0, 0.8333, 0.3353], ["H", 0.0, 0.3333, 0.3353], ["Si", 0.9979, 0.5046, 0.9989], ["Si", 0.164, 0.8342, 0.9996], ["Si", 0.0012, 0.0047, 0.9995], ["Si", 0.1662, 0.3359, 0.9999], ["Si", 0.3319, 0.6703, 0.9996], ["Si", 0.3345, 0.1712, 0.9996], ["Si", 0.4958, 0.5021, 0.0022], ["Si", 0.665, 0.831, 0.9994], ["Si", 0.5006, 0.0007, 0.9998], ["Si", 0.6665, 0.3339, 0.9994], ["Si", 0.8315, 0.6673, 0.9997], ["Si", 0.8341, 0.1692, 1.0], ["C", 0.1641, 0.6687, 0.0132], ["C", 0.3327, 0.0017, 0.0124], ["C", 0.1676, 0.1695, 0.0135], ["C", 0.3296, 0.5023, 0.0141], ["C", 0.5011, 0.835, 0.0134], ["C", 0.5003, 0.335, 0.0134], ["C", 0.6664, 0.6675, 0.0138], ["C", 0.8323, 0.0008, 0.0126], ["C", 0.6668, 0.1677, 0.0133], ["C", 0.8314, 0.5013, 0.0132], ["C", 0.9984, 0.8353, 0.0127], ["C", 0.9992, 0.3368, 0.0127], ["Si", 0.166, 0.6669, 0.0538], ["Si", 0.3331, 0.0001, 0.0536], ["Si", 0.167, 0.1671, 0.0539], ["Si", 0.3322, 0.5004, 0.0542], ["Si", 0.5004, 0.8337, 0.0538], ["Si", 0.5001, 0.3333, 0.054], ["Si", 0.6669, 0.6671, 0.0542], ["Si", 0.833, 0.0001, 0.0537], ["Si", 0.6668, 0.1667, 0.0539], ["Si", 0.833, 0.5002, 0.0538], ["Si", 0.9998, 0.8336, 0.0537], ["Si", 0.9999, 0.3342, 0.0537], ["C", 0.1667, 0.5, 0.0674], ["C", 0.3333, 0.8333, 0.0674], ["C", 0.1667, 1.0, 0.0674], ["C", 0.3333, 0.3333, 0.0674], ["C", 0.5, 0.6667, 0.0674], ["C", 0.5, 0.1667, 0.0674], ["C", 0.6667, 0.5, 0.0674], ["C", 0.8333, 0.8333, 0.0674], ["C", 0.6667, 1.0, 0.0674], ["C", 0.8333, 0.3333, 0.0674], ["C", 0.0, 0.6667, 0.0674], ["C", 0.0, 0.1667, 0.0674], ["Si", 0.1667, 0.5, 0.108], ["Si", 0.3333, 0.8333, 0.108], ["Si", 0.1667, 1.0, 0.108], ["Si", 0.3333, 0.3333, 0.108], ["Si", 0.5, 0.6667, 0.108], ["Si", 0.5, 0.1667, 0.108], ["Si", 0.6667, 0.5, 0.108], ["Si", 0.8333, 0.8333, 0.108], ["Si", 0.6667, 1.0, 0.108], ["Si", 0.8333, 0.3333, 0.108], ["Si", 0.0, 0.6667, 0.108], ["Si", 0.0, 0.1667, 0.108], ["C", 0.1667, 0.6667, 0.1215], ["C", 0.3333, 0.0, 0.1215], ["C", 0.1667, 0.1667, 0.1215], ["C", 0.3333, 0.5, 0.1215], ["C", 0.5, 0.8333, 0.1215], ["C", 0.5, 0.3333, 0.1215], ["C", 0.6667, 0.6667, 0.1215], ["C", 0.8333, 0.0, 0.1215], ["C", 0.6667, 0.1667, 0.1215], ["C", 0.8333, 0.5, 0.1215], ["C", 0.0, 0.8333, 0.1215], ["C", 0.0, 0.3333, 0.1215], ["Si", 0.1667, 0.6667, 0.162], ["Si", 0.3333, 0.0, 0.162], ["Si", 0.1667, 0.1667, 0.162], ["Si", 0.3333, 0.5, 0.162], ["Si", 0.5, 0.8333, 0.162], ["Si", 0.5, 0.3333, 0.162], ["Si", 0.6667, 0.6667, 0.162], ["Si", 0.8333, 0.0, 0.162], ["Si", 0.6667, 0.1667, 0.162], ["Si", 0.8333, 0.5, 0.162], ["Si", 0.0, 0.8333, 0.162], ["Si", 0.0, 0.3333, 0.162], ["C", 1.0, 0.5, 0.1754], ["C", 0.1667, 0.8333, 0.1754], ["C", 0.0, 0.0, 0.1754], ["C", 0.1667, 0.3333, 0.1754], ["C", 0.3333, 0.6667, 0.1754], ["C", 0.3333, 0.1667, 0.1754], ["C", 0.5, 0.5, 0.1754], ["C", 0.6667, 0.8333, 0.1754], ["C", 0.5, 1.0, 0.1754], ["C", 0.6667, 0.3333, 0.1754], ["C", 0.8333, 0.6667, 0.1754], ["C", 0.8333, 0.1667, 0.1754], ["Si", 1.0, 0.5, 0.216], ["Si", 0.1667, 0.8333, 0.216], ["Si", 0.0, 0.0, 0.216], ["Si", 0.1667, 0.3333, 0.216], ["Si", 0.3333, 0.6667, 0.216], ["Si", 0.3333, 0.1667, 0.216], ["Si", 0.5, 0.5, 0.216], ["Si", 0.6667, 0.8333, 0.216], ["Si", 0.5, 1.0, 0.216], ["Si", 0.6667, 0.3333, 0.216], ["Si", 0.8333, 0.6667, 0.216], ["Si", 0.8333, 0.1667, 0.216], ["C", 0.1667, 0.6667, 0.2295], ["C", 0.3333, 0.0, 0.2295], ["C", 0.1667, 0.1667, 0.2295], ["C", 0.3333, 0.5, 0.2295], ["C", 0.5, 0.8333, 0.2295], ["C", 0.5, 0.3333, 0.2295], ["C", 0.6667, 0.6667, 0.2295], ["C", 0.8333, 0.0, 0.2295], ["C", 0.6667, 0.1667, 0.2295], ["C", 0.8333, 0.5, 0.2295], ["C", 0.0, 0.8333, 0.2295], ["C", 0.0, 0.3333, 0.2295], ["H", 0.1667, 0.6667, 0.2525], ["H", 0.3333, 0.0, 0.2525], ["H", 0.1667, 0.1667, 0.2525], ["H", 0.3333, 0.5, 0.2525], ["H", 0.5, 0.8333, 0.2525], ["H", 0.5, 0.3333, 0.2525], ["H", 0.6667, 0.6667, 0.2525], ["H", 0.8333, 0.0, 0.2525], ["H", 0.6667, 0.1667, 0.2525], ["H", 0.8333, 0.5, 0.2525], ["H", 0.0, 0.8333, 0.2525], ["H", 0.0, 0.3333, 0.2525], ["O", 0.1308, 0.0279, 0.8254], ["O", 0.2039, 0.6982, 0.8011], ["Sc", 0.1662, 0.4941, 0.6513], ["O", 0.1832, 0.1853, 0.9158], ["Sc", 0.1615, 0.8703, 0.8073], ["O", 0.9517, 0.7913, 0.7917], ["O", 0.6678, 0.3231, 0.9644], ["O", 0.6579, 0.6722, 0.6829], ["O", 0.7086, 0.7552, 0.7477], ["O", 0.5171, 0.2244, 0.8833], ["Sc", 0.791, 0.8559, 0.7069], ["Sc", 0.6647, 0.4868, 0.6898], ["O", 0.4822, 0.3147, 0.6742], ["O", 0.3513, 0.5391, 0.9123], ["Sc", 0.6701, 0.9882, 0.9395], ["O", 0.191, 0.5432, 0.7336], ["O", 0.7203, 0.1863, 0.8458], ["Sc", 0.4682, 0.0203, 0.772], ["O", 0.499, 0.5082, 0.6227], ["Sc", 0.8536, 0.6584, 0.7576], ["O", 0.1589, 0.6807, 0.9138], ["O", 0.6053, 0.2078, 0.7896], ["Sc", 0.3526, 0.3435, 0.6463], ["O", 0.04, 0.6811, 0.7383], ["O", 0.3434, 0.498, 0.67], ["O", 0.3494, 0.1753, 0.6237], ["Sc", 0.5279, 0.6802, 0.6511], ["O", 0.8762, 0.0325, 0.6798], ["O", 0.335, 0.0106, 0.9188], ["Sc", 0.9875, 0.6752, 0.9329], ["O", 0.8498, 0.5075, 0.6778], ["Sc", 0.3305, 0.8256, 0.652], ["Sc", 0.5842, 0.0817, 0.8788], ["O", 0.3066, 0.6232, 0.862], ["Sc", 0.2164, 0.7026, 0.7587], ["O", 0.8188, 0.017, 0.7916], ["O", 0.1572, 0.8352, 0.9636], ["Sr", 0.2584, 0.0758, 0.8699], ["Sc", 0.6495, 0.6265, 0.9413], ["O", 0.0024, 0.9938, 0.6235], ["Sc", 0.1716, 0.522, 0.896], ["O", 0.0063, 0.4918, 0.623], ["Sc", 0.5021, 0.1579, 0.6522], ["O", 0.5296, 0.4081, 0.9222], ["O", 0.4858, 0.509, 0.9675], ["Sc", 0.8453, 0.0168, 0.6394], ["O", 0.5531, 0.8884, 0.8576], ["O", 0.4894, 0.9972, 0.624], ["O", 0.997, 0.3572, 0.6764], ["Sc", 0.0071, 0.1786, 0.9352], ["O", 0.3406, 0.1802, 0.9639], ["O", 0.83, 0.9284, 0.8486], ["O", 0.0052, 0.3424, 0.914], ["Sc", 0.6623, 0.8962, 0.7633], ["Sc", 0.5065, 0.2012, 0.9331], ["Sc", 0.9351, 0.9442, 0.812], ["O", 0.5231, 0.1265, 0.7346], ["O", 0.6733, 0.1655, 0.918], ["Sc", 0.655, 0.4436, 0.8851], ["O", 0.5042, 0.0009, 0.9644], ["O", 0.8397, 0.1841, 0.6222], ["O", 0.6629, 0.3167, 0.6239], ["Sc", 0.8522, 0.876, 0.8888], ["O", 0.8071, 0.4819, 0.7818], ["O", 0.5056, 0.8669, 0.9127], ["Sc", 0.3635, 0.7775, 0.8309], ["O", 0.8269, 0.6664, 0.9639], ["Sc", 0.5283, 0.9819, 0.706], ["O", 0.3691, 0.9891, 0.68], ["Sc", 0.8364, 0.3569, 0.6494], ["O", 0.4923, 0.8123, 0.6776], ["O", 0.8174, 0.6545, 0.623], ["O", 0.4387, 0.8384, 0.7429], ["Sc", 0.1654, 0.0097, 0.9382], ["Sc", 0.7301, 0.3601, 0.8179], ["Sr", 0.2081, 0.9761, 0.7206], ["O", 0.8388, 0.1705, 0.964], ["O", 0.6682, 0.8368, 0.6229], ["Sc", 0.3348, 0.3767, 0.9364], ["O", 0.5318, 0.8959, 0.7986], ["Sc", 0.8431, 0.349, 0.9362], ["O", 0.6813, 0.1722, 0.6769], ["Sr", 0.4229, 0.6127, 0.7172], ["O", 0.009, 0.8559, 0.9102], ["O", 0.9835, 0.5111, 0.9639], ["Sr", 0.9881, 0.7618, 0.6577], ["Sc", 0.7022, 0.0085, 0.8274], ["O", 0.6898, 0.4712, 0.8449], ["O", 0.6688, 0.6875, 0.8981], ["O", 0.6841, 0.4849, 0.7312], ["Sc", 0.8484, 0.1886, 0.7011], ["O", 0.3305, 0.6856, 0.9655], ["O", 0.2584, 0.9371, 0.7694], ["Sc", 0.0257, 0.5247, 0.7093], ["O", 0.3404, 0.6676, 0.6241], ["O", 0.1663, 0.3307, 0.9648], ["Sc", 0.6991, 0.3247, 0.7508], ["O", 0.8358, 0.0121, 0.9142], ["O", 0.1833, 0.8323, 0.6236], ["Sc", 0.4905, 0.7147, 0.8859], ["O", 0.6646, 0.8195, 0.9639], ["O", 0.1778, 0.3388, 0.6235], ["O", 0.8672, 0.3366, 0.7295], ["O", 0.3086, 0.9194, 0.8408], ["O", 0.9662, 0.854, 0.7076], ["O", 0.7204, 0.0033, 0.7254], ["Sc", 0.3306, 0.8257, 0.9376], ["O", 0.8292, 0.5032, 0.9121], ["O", 0.0135, 0.0201, 0.9646], ["O", 0.1677, 0.66, 0.6745]]}, "structure_after_r2scan": {"lattice_angstrom": [[9.228, 5.328, 0.0], [-9.228, 5.328, 0.0], [0.0, 0.0, 46.628]], "sites_fractional": [["Si", 0.0018, 0.4994, 0.5875], ["Si", 0.1694, 0.8324, 0.5886], ["Si", 0.0043, 0.9968, 0.5882], ["Si", 0.1682, 0.332, 0.5878], ["Si", 0.3349, 0.6654, 0.5879], ["Si", 0.3359, 0.1652, 0.588], ["Si", 0.5027, 0.5016, 0.5871], ["Si", 0.6667, 0.8317, 0.587], ["Si", 0.499, 0.9986, 0.5884], ["Si", 0.6668, 0.3315, 0.5882], ["Si", 0.8317, 0.6638, 0.5891], ["Si", 0.8348, 0.1713, 0.5868], ["C", 0.1687, 0.6658, 0.5747], ["C", 0.3343, 0.9995, 0.5744], ["C", 0.1689, 0.1656, 0.5749], ["C", 0.3343, 0.4995, 0.5743], ["C", 0.5003, 0.8328, 0.5747], ["C", 0.5017, 0.3337, 0.5747], ["C", 0.6676, 0.6669, 0.574], ["C", 0.8356, 0.001, 0.5752], ["C", 0.6655, 0.1651, 0.5743], ["C", 0.8338, 0.4978, 0.5749], ["C", 0.0014, 0.8304, 0.5749], ["C", 0.003, 0.3339, 0.5739], ["Si", 0.1668, 0.6664, 0.534], ["Si", 0.3333, 0.9999, 0.534], ["Si", 0.1671, 0.1663, 0.5341], ["Si", 0.3333, 0.5, 0.5338], ["Si", 0.4997, 0.8331, 0.5339], ["Si", 0.5005, 0.3334, 0.5339], ["Si", 0.6668, 0.6666, 0.5337], ["Si", 0.8338, 0.0001, 0.5341], ["Si", 0.666, 0.1662, 0.5338], ["Si", 0.8333, 0.4996, 0.5342], ["Si", 0.0004, 0.8326, 0.5343], ["Si", 0.0007, 0.3336, 0.5336], ["C", 0.1667, 0.5, 0.5203], ["C", 0.3333, 0.8333, 0.5203], ["C", 0.1667, 1.0, 0.5203], ["C", 0.3333, 0.3333, 0.5203], ["C", 0.5, 0.6667, 0.5203], ["C", 0.5, 0.1667, 0.5203], ["C", 0.6667, 0.5, 0.5203], ["C", 0.8333, 0.8333, 0.5203], ["C", 0.6667, 1.0, 0.5203], ["C", 0.8333, 0.3333, 0.5203], ["C", 0.0, 0.6667, 0.5203], ["C", 0.0, 0.1667, 0.5203], ["Si", 0.1667, 0.5, 0.4797], ["Si", 0.3333, 0.8333, 0.4797], ["Si", 0.1667, 1.0, 0.4797], ["Si", 0.3333, 0.3333, 0.4797], ["Si", 0.5, 0.6667, 0.4797], ["Si", 0.5, 0.1667, 0.4797], ["Si", 0.6667, 0.5, 0.4797], ["Si", 0.8333, 0.8333, 0.4797], ["Si", 0.6667, 1.0, 0.4797], ["Si", 0.8333, 0.3333, 0.4797], ["Si", 0.0, 0.6667, 0.4797], ["Si", 0.0, 0.1667, 0.4797], ["C", 0.1667, 0.6667, 0.4662], ["C", 0.3333, 0.0, 0.4662], ["C", 0.1667, 0.1667, 0.4662], ["C", 0.3333, 0.5, 0.4662], ["C", 0.5, 0.8333, 0.4662], ["C", 0.5, 0.3333, 0.4662], ["C", 0.6667, 0.6667, 0.4662], ["C", 0.8333, 0.0, 0.4662], ["C", 0.6667, 0.1667, 0.4662], ["C", 0.8333, 0.5, 0.4662], ["C", 0.0, 0.8333, 0.4662], ["C", 0.0, 0.3333, 0.4662], ["Si", 0.1667, 0.6667, 0.4257], ["Si", 0.3333, 0.0, 0.4257], ["Si", 0.1667, 0.1667, 0.4257], ["Si", 0.3333, 0.5, 0.4257], ["Si", 0.5, 0.8333, 0.4257], ["Si", 0.5, 0.3333, 0.4257], ["Si", 0.6667, 0.6667, 0.4257], ["Si", 0.8333, 0.0, 0.4257], ["Si", 0.6667, 0.1667, 0.4257], ["Si", 0.8333, 0.5, 0.4257], ["Si", 0.0, 0.8333, 0.4257], ["Si", 0.0, 0.3333, 0.4257], ["C", 1.0, 0.5, 0.4123], ["C", 0.1667, 0.8333, 0.4123], ["C", 0.0, 0.0, 0.4123], ["C", 0.1667, 0.3333, 0.4123], ["C", 0.3333, 0.6667, 0.4123], ["C", 0.3333, 0.1667, 0.4123], ["C", 0.5, 0.5, 0.4123], ["C", 0.6667, 0.8333, 0.4123], ["C", 0.5, 1.0, 0.4123], ["C", 0.6667, 0.3333, 0.4123], ["C", 0.8333, 0.6667, 0.4123], ["C", 0.8333, 0.1667, 0.4123], ["Si", 1.0, 0.5, 0.3717], ["Si", 0.1667, 0.8333, 0.3717], ["Si", 0.0, 0.0, 0.3717], ["Si", 0.1667, 0.3333, 0.3717], ["Si", 0.3333, 0.6667, 0.3717], ["Si", 0.3333, 0.1667, 0.3717], ["Si", 0.5, 0.5, 0.3717], ["Si", 0.6667, 0.8333, 0.3717], ["Si", 0.5, 1.0, 0.3717], ["Si", 0.6667, 0.3333, 0.3717], ["Si", 0.8333, 0.6667, 0.3717], ["Si", 0.8333, 0.1667, 0.3717], ["C", 0.1667, 0.6667, 0.3582], ["C", 0.3333, 0.0, 0.3582], ["C", 0.1667, 0.1667, 0.3582], ["C", 0.3333, 0.5, 0.3582], ["C", 0.5, 0.8333, 0.3582], ["C", 0.5, 0.3333, 0.3582], ["C", 0.6667, 0.6667, 0.3582], ["C", 0.8333, 0.0, 0.3582], ["C", 0.6667, 0.1667, 0.3582], ["C", 0.8333, 0.5, 0.3582], ["C", 0.0, 0.8333, 0.3582], ["C", 0.0, 0.3333, 0.3582], ["H", 0.1667, 0.6667, 0.3353], ["H", 0.3333, 0.0, 0.3353], ["H", 0.1667, 0.1667, 0.3353], ["H", 0.3333, 0.5, 0.3353], ["H", 0.5, 0.8333, 0.3353], ["H", 0.5, 0.3333, 0.3353], ["H", 0.6667, 0.6667, 0.3353], ["H", 0.8333, 0.0, 0.3353], ["H", 0.6667, 0.1667, 0.3353], ["H", 0.8333, 0.5, 0.3353], ["H", 0.0, 0.8333, 0.3353], ["H", 0.0, 0.3333, 0.3353], ["Si", 0.9971, 0.5024, 0.999], ["Si", 0.1632, 0.8322, 0.9997], ["Si", 0.0003, 0.0027, 0.9996], ["Si", 0.1653, 0.334, 1.0], ["Si", 0.3313, 0.6684, 0.9996], ["Si", 0.3334, 0.1693, 0.9996], ["Si", 0.4949, 0.5, 0.0022], ["Si", 0.664, 0.8291, 0.9996], ["Si", 0.4995, 0.9991, 0.9998], ["Si", 0.6656, 0.3321, 0.9994], ["Si", 0.8307, 0.6652, 0.9998], ["Si", 0.833, 0.1671, 0.0001], ["C", 0.1636, 0.667, 0.0131], ["C", 0.3318, 0.0001, 0.0124], ["C", 0.1668, 0.1678, 0.0135], ["C", 0.3292, 0.5007, 0.014], ["C", 0.5002, 0.8335, 0.0134], ["C", 0.4995, 0.3335, 0.0133], ["C", 0.6655, 0.6656, 0.0137], ["C", 0.8316, 0.9991, 0.0126], ["C", 0.6659, 0.1661, 0.0132], ["C", 0.8308, 0.4996, 0.0132], ["C", 0.9976, 0.8337, 0.0127], ["C", 0.9986, 0.3351, 0.0126], ["Si", 0.1658, 0.6665, 0.0537], ["Si", 0.3329, 0.9998, 0.0536], ["Si", 0.1669, 0.1668, 0.0539], ["Si", 0.332, 0.5, 0.0541], ["Si", 0.5002, 0.8334, 0.0538], ["Si", 0.4999, 0.3329, 0.0539], ["Si", 0.6667, 0.6667, 0.0542], ["Si", 0.8328, 0.9997, 0.0536], ["Si", 0.6666, 0.1664, 0.0538], ["Si", 0.8327, 0.4998, 0.0538], ["Si", 0.9995, 0.8332, 0.0537], ["Si", 0.9998, 0.3339, 0.0536], ["C", 0.1667, 0.5, 0.0674], ["C", 0.3333, 0.8333, 0.0674], ["C", 0.1667, 1.0, 0.0674], ["C", 0.3333, 0.3333, 0.0674], ["C", 0.5, 0.6667, 0.0674], ["C", 0.5, 0.1667, 0.0674], ["C", 0.6667, 0.5, 0.0674], ["C", 0.8333, 0.8333, 0.0674], ["C", 0.6667, 1.0, 0.0674], ["C", 0.8333, 0.3333, 0.0674], ["C", 0.0, 0.6667, 0.0674], ["C", 0.0, 0.1667, 0.0674], ["Si", 0.1667, 0.5, 0.108], ["Si", 0.3333, 0.8333, 0.108], ["Si", 0.1667, 1.0, 0.108], ["Si", 0.3333, 0.3333, 0.108], ["Si", 0.5, 0.6667, 0.108], ["Si", 0.5, 0.1667, 0.108], ["Si", 0.6667, 0.5, 0.108], ["Si", 0.8333, 0.8333, 0.108], ["Si", 0.6667, 1.0, 0.108], ["Si", 0.8333, 0.3333, 0.108], ["Si", 0.0, 0.6667, 0.108], ["Si", 0.0, 0.1667, 0.108], ["C", 0.1667, 0.6667, 0.1215], ["C", 0.3333, 0.0, 0.1215], ["C", 0.1667, 0.1667, 0.1215], ["C", 0.3333, 0.5, 0.1215], ["C", 0.5, 0.8333, 0.1215], ["C", 0.5, 0.3333, 0.1215], ["C", 0.6667, 0.6667, 0.1215], ["C", 0.8333, 0.0, 0.1215], ["C", 0.6667, 0.1667, 0.1215], ["C", 0.8333, 0.5, 0.1215], ["C", 0.0, 0.8333, 0.1215], ["C", 0.0, 0.3333, 0.1215], ["Si", 0.1667, 0.6667, 0.162], ["Si", 0.3333, 0.0, 0.162], ["Si", 0.1667, 0.1667, 0.162], ["Si", 0.3333, 0.5, 0.162], ["Si", 0.5, 0.8333, 0.162], ["Si", 0.5, 0.3333, 0.162], ["Si", 0.6667, 0.6667, 0.162], ["Si", 0.8333, 0.0, 0.162], ["Si", 0.6667, 0.1667, 0.162], ["Si", 0.8333, 0.5, 0.162], ["Si", 0.0, 0.8333, 0.162], ["Si", 0.0, 0.3333, 0.162], ["C", 1.0, 0.5, 0.1754], ["C", 0.1667, 0.8333, 0.1754], ["C", 0.0, 0.0, 0.1754], ["C", 0.1667, 0.3333, 0.1754], ["C", 0.3333, 0.6667, 0.1754], ["C", 0.3333, 0.1667, 0.1754], ["C", 0.5, 0.5, 0.1754], ["C", 0.6667, 0.8333, 0.1754], ["C", 0.5, 1.0, 0.1754], ["C", 0.6667, 0.3333, 0.1754], ["C", 0.8333, 0.6667, 0.1754], ["C", 0.8333, 0.1667, 0.1754], ["Si", 1.0, 0.5, 0.216], ["Si", 0.1667, 0.8333, 0.216], ["Si", 0.0, 0.0, 0.216], ["Si", 0.1667, 0.3333, 0.216], ["Si", 0.3333, 0.6667, 0.216], ["Si", 0.3333, 0.1667, 0.216], ["Si", 0.5, 0.5, 0.216], ["Si", 0.6667, 0.8333, 0.216], ["Si", 0.5, 1.0, 0.216], ["Si", 0.6667, 0.3333, 0.216], ["Si", 0.8333, 0.6667, 0.216], ["Si", 0.8333, 0.1667, 0.216], ["C", 0.1667, 0.6667, 0.2295], ["C", 0.3333, 0.0, 0.2295], ["C", 0.1667, 0.1667, 0.2295], ["C", 0.3333, 0.5, 0.2295], ["C", 0.5, 0.8333, 0.2295], ["C", 0.5, 0.3333, 0.2295], ["C", 0.6667, 0.6667, 0.2295], ["C", 0.8333, 0.0, 0.2295], ["C", 0.6667, 0.1667, 0.2295], ["C", 0.8333, 0.5, 0.2295], ["C", 0.0, 0.8333, 0.2295], ["C", 0.0, 0.3333, 0.2295], ["H", 0.1667, 0.6667, 0.2525], ["H", 0.3333, 0.0, 0.2525], ["H", 0.1667, 0.1667, 0.2525], ["H", 0.3333, 0.5, 0.2525], ["H", 0.5, 0.8333, 0.2525], ["H", 0.5, 0.3333, 0.2525], ["H", 0.6667, 0.6667, 0.2525], ["H", 0.8333, 0.0, 0.2525], ["H", 0.6667, 0.1667, 0.2525], ["H", 0.8333, 0.5, 0.2525], ["H", 0.0, 0.8333, 0.2525], ["H", 0.0, 0.3333, 0.2525], ["O", 0.1397, 0.0302, 0.8237], ["O", 0.2088, 0.6966, 0.8002], ["Sc", 0.1652, 0.4917, 0.6509], ["O", 0.1802, 0.1806, 0.9158], ["Sc", 0.1631, 0.8659, 0.807], ["O", 0.9506, 0.7814, 0.7942], ["O", 0.666, 0.3208, 0.9643], ["O", 0.6615, 0.6709, 0.6836], ["O", 0.7219, 0.7559, 0.7485], ["O", 0.5175, 0.2182, 0.8834], ["Sc", 0.8022, 0.8557, 0.7073], ["Sc", 0.6618, 0.4819, 0.6908], ["O", 0.479, 0.3104, 0.6746], ["O", 0.3477, 0.5327, 0.9122], ["Sc", 0.668, 0.9842, 0.9398], ["O", 0.1883, 0.5416, 0.7326], ["O", 0.7169, 0.1765, 0.8456], ["Sc", 0.4639, 0.0081, 0.7715], ["O", 0.498, 0.5053, 0.6227], ["Sc", 0.8473, 0.6461, 0.7601], ["O", 0.1578, 0.6764, 0.914], ["O", 0.5944, 0.197, 0.7896], ["Sc", 0.351, 0.3408, 0.6461], ["O", 0.0234, 0.6645, 0.7392], ["O", 0.3428, 0.4955, 0.67], ["O", 0.3489, 0.1739, 0.6235], ["Sc", 0.53, 0.6773, 0.6509], ["O", 0.8723, 0.0276, 0.6796], ["O", 0.332, 0.006, 0.9186], ["Sc", 0.9855, 0.6694, 0.9333], ["O", 0.8465, 0.5033, 0.6782], ["Sc", 0.3291, 0.823, 0.6513], ["Sc", 0.582, 0.0729, 0.8793], ["O", 0.3023, 0.6175, 0.862], ["Sc", 0.209, 0.6986, 0.7576], ["O", 0.8223, 0.0133, 0.7916], ["O", 0.1564, 0.8321, 0.9636], ["Sr", 0.2609, 0.0752, 0.8694], ["Sc", 0.6481, 0.6249, 0.9417], ["O", 0.0015, 0.9938, 0.6234], ["Sc", 0.1675, 0.5163, 0.8963], ["O", 0.005, 0.4904, 0.623], ["Sc", 0.5013, 0.1559, 0.6515], ["O", 0.5261, 0.4024, 0.9218], ["O", 0.4854, 0.5051, 0.9674], ["Sc", 0.8437, 0.0148, 0.639], ["O", 0.5544, 0.8789, 0.8575], ["O", 0.4889, 0.9951, 0.6238], ["O", 0.995, 0.3536, 0.6762], ["Sc", 0.0053, 0.1748, 0.9356], ["O", 0.3382, 0.1763, 0.9638], ["O", 0.8369, 0.9267, 0.8487], ["O", 0.0019, 0.3374, 0.9139], ["Sc", 0.6659, 0.8919, 0.7632], ["Sc", 0.5043, 0.1957, 0.9332], ["Sc", 0.9411, 0.9438, 0.812], ["O", 0.5185, 0.1192, 0.7345], ["O", 0.6715, 0.1605, 0.9181], ["Sc", 0.6519, 0.4397, 0.8855], ["O", 0.5022, 0.9981, 0.9643], ["O", 0.8384, 0.1826, 0.6222], ["O", 0.6626, 0.316, 0.6238], ["Sc", 0.8511, 0.8717, 0.8893], ["O", 0.8027, 0.4682, 0.7833], ["O", 0.5037, 0.8638, 0.9125], ["Sc", 0.3645, 0.7718, 0.8307], ["O", 0.8247, 0.6626, 0.964], ["Sc", 0.5284, 0.9771, 0.7053], ["O", 0.3706, 0.9875, 0.6796], ["Sc", 0.8353, 0.3545, 0.6489], ["O", 0.4901, 0.808, 0.6773], ["O", 0.8189, 0.6554, 0.623], ["O", 0.4404, 0.8335, 0.7428], ["Sc", 0.162, 0.0047, 0.9382], ["Sc", 0.718, 0.3449, 0.8185], ["Sr", 0.2293, 0.0094, 0.7197], ["O", 0.8367, 0.167, 0.964], ["O", 0.6667, 0.8349, 0.6228], ["Sc", 0.3329, 0.3716, 0.9368], ["O", 0.5346, 0.8896, 0.7987], ["Sc", 0.8408, 0.3446, 0.9366], ["O", 0.68, 0.167, 0.6766], ["Sr", 0.4199, 0.6126, 0.7162], ["O", 0.0049, 0.8492, 0.9105], ["O", 0.9822, 0.5073, 0.9639], ["Sr", 0.9899, 0.7609, 0.6577], ["Sc", 0.7042, 0.0003, 0.8277], ["O", 0.6774, 0.4587, 0.8448], ["O", 0.6663, 0.6831, 0.8983], ["O", 0.6787, 0.4764, 0.7326], ["Sc", 0.8468, 0.184, 0.7006], ["O", 0.3305, 0.6818, 0.9653], ["O", 0.254, 0.9297, 0.7679], ["Sc", 0.0185, 0.5192, 0.7087], ["O", 0.3401, 0.6654, 0.6241], ["O", 0.1646, 0.3277, 0.9648], ["Sc", 0.6949, 0.3156, 0.7513], ["O", 0.833, 0.0076, 0.9143], ["O", 0.1823, 0.8309, 0.6234], ["Sc", 0.4863, 0.7072, 0.8864], ["O", 0.6632, 0.8166, 0.964], ["O", 0.1782, 0.3378, 0.6233], ["O", 0.8623, 0.33, 0.7292], ["O", 0.3106, 0.9154, 0.8403], ["O", 0.9864, 0.8717, 0.7064], ["O", 0.7213, 0.9986, 0.7255], ["Sc", 0.3284, 0.8218, 0.938], ["O", 0.8279, 0.4979, 0.9118], ["O", 0.0115, 0.0162, 0.9645], ["O", 0.1655, 0.6562, 0.6741]]}, "definitions": "The barrier for holes is the channel's valence edge less the insulator's, and that for electrons is the insulator's conduction edge less the channel's. By our own rule, the glass's valence edge passes over one filled level for every 20 anions, which in oxides usually puts it 0.2 to 0.7 eV under the highest, and with nitrogen can put it further. Its conduction edge passes over up to as many empty levels that are spread over fewer than ten atoms.", "run_times": ["r²SCAN and HSE06 on the channel's crystal (8 atoms): 8 s on 16 vCPUs (Intel Xeon).", "melt, quench and vibrations of the glass with PET-MAD, 6 runs (103 atoms): 1,212 to 1,484 s each on 4 vCPUs (Intel Xeon).", "r²SCAN relaxation of the glass in the DFT code, 6 runs (103 atoms): 167 to 566 s each on 16 vCPUs (AMD EPYC, Intel Xeon).", "levels of the glass in the DFT code, once with HSE06 and twice with dielectric-dependent PBE0, 6 runs (103 atoms): 235 to 528 s each on 16 vCPUs (AMD EPYC, Intel Xeon).", "melt and quench of the insulator on the channel with PET-MAD, 10 runs (278 atoms): 946 to 2,512 s each on 16 vCPUs (AMD EPYC, Intel Xeon).", "r²SCAN relaxation of the stack in the DFT code, 10 runs (374 atoms): 227 to 465 s each on 16 vCPUs (AMD EPYC, Intel Xeon)."]}